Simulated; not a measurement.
{"formula": "Cd2OS", "space_group": "I-42d", "property": "barrier to an ion's migration", "of": {"ion": "O", "charge": -2, "mechanism": "vacancy", "path": "the easiest"}, "method": {"name": "r²SCAN in a supercell, on paths from nudged elastic bands in the learned potential PET-MAD", "program": "The DFT code, with UPET 0.3.1 and ASE 3.30 for the paths", "known_error": "For doubly charged ions in crystals without moments we have compared only four barriers with measurements, which plain r²SCAN missed by 0.1 to 0.3 eV, three of them too low."}, "notes": ["The barrier is the least energy, above the lowest form of one isolated vacancy, at which the hops that were found join into an endless path. The energy to make the vacancy, its binding to other defects, and zero-point motion are left out.", "The supercell has 64 atoms and repeats every 11.0 Å, with the crystal's lattice held. The vacancy is made by removing O²⁻, against a uniform background charge, so no polaron goes with it.", "The potential's own figures come from structures that the learned potential PET-MAD relaxed and DFT didn't. The potential was trained on r²SCAN, and has no notion of charge.", "The search follows a limited number of forms and hops, and can miss a lower path.", "Fixed settings of the search for hops, unless a run says otherwise: BFGS relaxes the defect's forms to 0.015 eV/Å or for 150 steps, whichever comes first. Each hop is first relaxed halfway along, in up to 5 of the roomiest ways past the atoms in between. Only hops that may bear on a barrier, and a few more, get a band, by one of those ways. Another way gets one only if its middle lies below that band's top, so a lower way can be missed. A band starts with 5 to 9 images between its ends, and has springs of 1 eV/Å² and the improved tangent. FIRE moves it to 0.3 eV/Å or for 25 steps, and then, with its top image climbing and looser limits for the others, to 0.04 eV/Å or for 80 steps. A band that passes a resting place is split there. A top image that hasn't settled is then moved on its own, by BFGS. A hop is given up if its ends relax to other places, if over 0.12 eV/Å is left on its top image, or if an atom jumps over 2.2 Å between images. In a larger cell BFGS relaxes each form and saddle to 0.01 eV/Å or for 110 steps, with a saddle kept from moving along its unstable mode, or along its band if none is found. It counts as lost there if its fastest atom's distance to one of its 4 nearest neighbours changes by over 0.3 Å. Any band still running 120 minutes into the search is stopped, and so is any relaxation at 180 minutes.", "Fixed settings of the denser bands in PET-MAD: up to 12 hops that still have no saddle, and may decide the easiest path or the barrier that was asked for, get such bands from two starts, and keep the lower. Those have 7 to 35 images between their ends, whatever number the run has set, and springs of 5 eV/Å². FIRE moves them whole for up to 250 steps, and only then do their top images climb, by BFGS. They are given up 220 minutes into the search, and in this potential the search's other two limits on time are 180 minutes longer than usual.", "Fixed settings of DFT's correction of a hop: it takes up to 10 quasi-Newton steps, which start from the potential's force constants and move no atom over 0.2 Å. They end once the next is predicted to change the energy by under 0.02 eV, or 0.06 after the last that is allowed, and that change is added. A saddle whose first forces reach 0.15 eV/Å (rms) is also tested by a step off it, if any step is left.", "The remaining notes are on the crystal's structure and ground state.", "The gap of an oxide of Zn, Cd, In or tetravalent Sn in r²SCAN is often half the real one."], "caution": "Some of these results are doubtful; see the notes after them.", "structure": {"cell": {"a": 5.477, "c": 10.806}, "sites": [["Cd", "8d", 0.1973, 0.25, 0.125], ["O", "4a", 0, 0, 0], ["S", "4b", 0, 0, 0.5]], "relaxed_in": "r²SCAN", "starting_structure": "a calculated one from the Alexandria database"}, "values": {"barrier_eV": 1.52, "path_crosses_the_crystal": "in all three directions", "hops_calculated_in_DFT": [{"between": "two O sites", "length_Å": 3.85, "direction": "along ⟨201⟩", "saddle_above_the_lowest_form_eV": 1.52}], "neighbours_of_the_moving_ion": {"at_the_limiting_saddle": "1 Cd at 2.11 Å", "nearest_other_atom_there": "Cd at 2.49 Å", "nearest_Cd_there_had_they_not_moved": "1.73 Å", "nearest_Cd_when_it_is_on_its_lattice_site": "4 at 2.21 Å"}, "by_the_learned_potential_alone": {"barrier_without_size_correction_eV": 1.76, "energies_along_the_limiting_hop_without_size_correction_eV": [0.0, 0.43, 0.63, 1.43, 1.76, 1.45, 0.73, 0.37, 0.01], "limiting_hop_bows_by_Å": 0.7}}, "ground_state": {"method": "r²SCAN", "program": "dft", "energy_above_hull_meV_per_atom": 72, "magnetic_order": "none"}, "notes_on_the_results": {"notes": ["The barrier isn't corrected for the strain between the defect and its periodic copies, which is often worth 0.1 eV. The potential's correction, from a cell of 320 atoms (20.4 Å), wasn't applied, since not every form and saddle could be followed into that cell. By a sum over point charges, the charge's interaction with its copies makes the barrier too high by about 0.6 eV divided by the static permittivity, which wasn't calculated.", "On the potential's vacancy and saddle, r²SCAN found forces of 0.14 eV/Å (rms). Relaxing them in r²SCAN moved atoms by up to 0.90 Å. That took 5 steps for the vacancy and 1 step for the saddle.", "Of 2 candidate hops, the potential has a finished band for 1. Those with no finished band include one of 5.48 Å along a, whose roughly relaxed middle lies at 2.50 eV.", "In the supercell the potential has 1.76 eV for the saddle that limits its own easiest path, and on the same structures, with no atom moved, a second potential, PET-OMat, has 2.49 eV."]}, "run_times": {"this_property": ["The learned potential PET-MAD, relaxations and nudged elastic bands for a vacancy's hops, then single points of the smaller cell in PET-OMat (63 atoms, at least 1 path, minima and saddles relaxed again with 319 atoms): 6.8 min on 16 vCPUs (AMD EPYC).", "The learned potential PET-MAD, finite-difference Hessian to precondition DFT's steps, 2 runs (63 atoms): 56 to 58 s each on 4 vCPUs (AMD EPYC).", "r²SCAN single point, 8 runs (63 atoms, 9 k-points, charged cell): 15 to 31 s each on 16 vCPUs (AMD EPYC), summing to 2.7 min.", "Together these used 2.7 vCPU-hours."]}}